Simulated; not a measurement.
{"formula": "K2Cd(CN)4", "space_group": "Fd-3m", "property": "the elastic constants, and the bulk, shear and Young's moduli", "method": {"name": "small strains, starting from the crystal as relaxed in r²SCAN+D3", "program": "our DFT code", "run_in": "r²SCAN+D3", "as_run": ["Our DFT code strained the relaxed crystal, in r²SCAN+D3."], "in_general": "The cell is strained slightly along each independent direction, its atoms are relaxed, and the elastic constants are read from the stresses, in the ground state's own method and magnetic order. The moduli are Hill's means for a dense polycrystal at 0 K. They say how a perfect crystal gives at first, and nothing of when it yields or breaks. Our DFT code, VASP or ABINIT gives the forces and stresses, and our own scripts fit the constants to them. Outside our DFT code they also relax the atoms, and they correct VASP's stress for its cutoff."}, "notes": ["Our DFT code strained the relaxed crystal, in r²SCAN+D3."], "structure": {"origin_choice": 2, "cell": {"a": 12.792}, "sites": [["K", "16c", 0, 0, 0], ["Cd", "8b", 0.375, 0.375, 0.375], ["C", "32e", 0.2755, 0.2755, 0.2755], ["N", "32e", 0.2231, 0.2231, 0.2231]], "relaxed_in": "r²SCAN+D3", "starting_structure": "a calculated one from the Materials Project"}, "values": {"bulk_modulus_in_GPa": 17, "shear_modulus_in_GPa": 3, "Young's_modulus_in_GPa": 7}, "notes_on_the_results": {"notes": ["Elastic constants in GPa (atoms relaxed under strains of about 1%): C₁₁ = 22.1, C₁₂ = 15.1, C₄₄ = 2.1.", "A polycrystal, by Hill's mean: bulk modulus 17.5 GPa, shear modulus 2.6 GPa, Young's modulus 7.4 GPa, Poisson's ratio 0.43."]}, "run_times": {"this_calculation": ["Our DFT code, r²SCAN+D3 relaxation in a fixed cell for the elastic constants, 3 runs (22 atoms, 4×4×4 k-mesh): from 17 s (1 step) to 36 s (4 steps) on 16 vCPUs, summing to 74 s."]}}